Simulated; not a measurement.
{"formula": "Cs5N2I4", "space_group": "P2/m", "property": "band gap", "method": {"name": "HSE06, without phonons or spin–orbit coupling, but for the values that name the coupling", "program": "dft", "known_error": "We have no test on such magnets, and in our tests on 44 magnetic insulators of 3d metals HSE06 missed the measured gap by 0.7 eV on average."}, "notes": ["Whether the gap is direct is judged in the zone of the magnetic cell, which is twice as large as the crystal's primitive cell and folds its bands.", "That is with the moments along c, and is only an estimate, since a magnet's band edges may be other states in the two methods.", "The remaining notes are on the crystal's structure and ground state.", "r²SCAN+rVV10 can choose the wrong magnetic order, or give one to a crystal that really has none."], "values": {"band_gap_eV": 1.69, "gap_type": "indirect", "least_direct_gap_eV": 1.75, "band_gap_with_spin_orbit_eV": 1.69, "sizes_of_the_largest_moments_within_atomic_spheres_μB": {"N": 0.14}}, "structure": {"cell": {"a": 9.97, "b": 4.62, "c": 10.325, "beta": 91.71}, "sites": [["Cs", "1a", 0, 0, 0], ["Cs", "2m", 0.2004, 0, 0.4069], ["Cs", "2m", 0.3907, 0, 0.8263], ["N", "2m", 0.4834, 0, 0.5535], ["I", "2n", 0.105, 0.5, 0.7021], ["I", "2n", 0.2996, 0.5, 0.1173]], "relaxed_in": "r²SCAN+rVV10", "starting_structure": "a calculated one from the Alexandria database"}, "ground_state": {"method": "r²SCAN+rVV10", "program": "dft", "energy_above_hull_meV_per_atom": 32, "band_gap_eV": 0.76, "band_gap_with_spin_orbit_eV": 0.76, "magnetic_order": "antiferromagnetic", "kind_of_order_is_decided_in_this_method": false}, "notes_on_the_results": {"notes": ["Spin–orbit coupling doesn't change the gap in r²SCAN+rVV10 on this structure, and so is taken not to change HSE06's.", "The remaining notes are on the crystal's structure and ground state.", "The magnetic order is undecided, since the lowest states are too close to rank with confidence. Each spin is spread over several atoms or lies between them. The spin density's absolute value adds up to 1.06 μB per formula unit, and the moments within atomic spheres, without their signs, to 0.30. The state that counts as parallel spins has a net moment of 1.00 μB per formula unit.", "Another opposed order of its spins, which wasn't relaxed, may lie as low, and would have somewhat different moments and bands."]}, "run_times": {"this_property": ["HSE06 single point with band energies (22 atoms, 9 k-points, bands at 6 k-points, spin-polarised): 3.0 min on 32 vCPUs (Intel Xeon)."]}}